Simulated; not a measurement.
{"formula": "Cs2KBiCl6", "space_group": "P2_1/c", "property": "Bader charges", "method": {"name": "r²SCAN+rVV10, with Bader's analysis of the density", "program": "our DFT code", "known_error": "In our tests on over 100 crystals, our DFT code's and VASP's mean charges of an element differed by 0.01 e in the median, and by about 0.3 e at most, in perchlorates, where our DFT code's match a calculation with all the electrons."}, "notes": ["A Bader charge is not an oxidation state: in a salt it's usually smaller, and in an alloy it also counts how the atoms share the space.", "Our own script averages the atoms' charges, and gives any maximum of the density on a bond between two like atoms of a non-metal or metalloid to those atoms.", "The values leave out spin–orbit coupling.", "The remaining notes are on the crystal's structure and ground state.", "Without spin–orbit coupling, the gap in r²SCAN+rVV10 of a compound of Pb, Bi or Po can be far wider than the real one, as it is in PbTe and Bi₂Te₃.", "With spin–orbit coupling a gap in r²SCAN+rVV10 is usually too narrow, so it needn't be nearer the real one than the gap without."], "values": {"mean_charges_e": {"Cs": 0.88, "K": 0.85, "Bi": 1.77, "Cl": -0.73}, "mean_basin_volumes_Å3": {"Cs": 40.0, "K": 20.1, "Bi": 19.9, "Cl": 36.8}}, "structure": {"cell": {"a": 7.664, "b": 8.045, "c": 13.616, "beta": 124.47}, "sites": [["Cs", "4e", 0.2694, 0.0604, 0.751], ["K", "2a", 0, 0, 0], ["Bi", "2d", 0.5, 0, 0.5], ["Cl", "4e", 0.1973, 0.0094, 0.2631], ["Cl", "4e", 0.2429, 0.6849, 0.0341], ["Cl", "4e", 0.3509, 0.2156, 0.0339]], "relaxed_in": "r²SCAN+rVV10", "starting_structure": "a calculated one from the Alexandria database"}, "ground_state": {"method": "r²SCAN+rVV10", "program": "our DFT code", "energy_above_hull_meV_per_atom": 10, "magnetic_order": "none"}, "run_times": {"this_property": ["Our DFT code, r²SCAN+rVV10 single point with Bader charges (20 atoms, 60 k-points): 22 s on 16 vCPUs (Intel Xeon)."]}}